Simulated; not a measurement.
{"film": "amorphous In–Zn oxide (In:Zn = 1:3)", "defect": "one added H", "method": "Plane-wave PAW DFT in VASP 6.6.1, with the potentials In_d, Ga_d_GW, Zn, O and H, at 450 eV, in a periodic amorphous cell of about 72 metal atoms, made self-consistent at the one k-point (¼, ¼, ¼). Each run begins with a rough one in PBEsol, which in a charged cell gives a BRMIX warning, as it starts from neutral atoms. Every run is a single point at a structure that r²SCAN relaxed in our DFT code, in a cell that a learned potential had quenched. A defect's structure is a minimum from a search about one site. It needn't be the lowest there, nor its charge the stable one. The cell has one defect for about 100 O, and a uniform background cancels any charge. Its O are matched to the perfect film's by the least movement, which also names any vacant site, and a distance from the defect is from the nearest of that site and its H. r²SCAN and LAK are meta-GGAs, and HSE06 is a screened hybrid. A hyperfine coupling, as ESR or ENDOR sees it, is between the cell's one unpaired electron and a nucleus, with the atoms at rest, scalar relativity and no spin–orbit coupling. It has an isotropic (Fermi contact) part and a dipolar one, and its principal values include both. The core's polarisation is included for O, and left out for the metals. The nuclear g-factors are 5.586 for ¹H, −0.758 for ¹⁷O, 1.231 for ¹¹⁵In, 1.344 for ⁶⁹Ga and 0.350 for ⁶⁷Zn, from PySCF's table. An atom's spin is that within its own sphere, so the atoms' spins add up to less than one, and H's small sphere holds only about 37% of a neutral H atom's. The spread is the share of the atoms over which the spin lies, by the participation ratio of their spins' sizes. The pattern's standard deviation is that in field of all the ESR lines together, resolved splittings included, from the couplings of all the cell's In, Ga and H, taken as those isotopes, over all directions, at a g of 2 and in a much greater field. It isn't one line's width, and where one nucleus gives most of it, ESR may see separate lines. In, Ga and Zn count as bonded to O within 2.65, 2.35 and 2.5 Å, and to H within 2.45, 2.2 and 2.25, and H to O within 1.3.", "film's_making": "The film is modelled by 7 cubic, periodic and stoichiometric cells of 153 atoms, with no surface and no hydrogen of their own. A learned potential cooled each from a melt, at 30 K/ps from 1,900 to 700 K, at no pressure. Most compositions were cooled more slowly, but those like this one then tend to crystallise. 3 more of this film's cells were dropped for beginning to crystallise. r²SCAN relaxed the cells to zero pressure, though a cube keeps a shear stress of about 1 GPa, and aged them: it put a vacancy (neutral, and +2) or a proton at each O, or a hydride beside each metal atom, relaxed, undid that and relaxed again, and kept any form that was over 0.04 eV lower with no O–O or metal–metal bond. A wider search can still find lower ones. A sputtered or ALD film isn't made so, and its structure may differ.", "known_errors": "Such a form is almost never the stable one, and many sites have none. Of about 2,100, 99% lay over the mean of the two neighbouring charges in HSE06, and a neutral H atom by 1.7 to 3.2 eV. In eight small radicals in r²SCAN, each element's largest principal values were on average within 3% of those of PySCF with all electrons. In another, whose spin lies in a p orbital of O, r²SCAN's isotropic part there was 50% too large, and HSE06's 4%. At a Zn with spin in its d shell, the core's term that is left out can exceed the isotropic coupling. In six defects' cells in r²SCAN, four k-points moved the largest isotropic coupling by at most 3%, though in three the gap closed, so a larger cell, which wasn't tried, might not hold the electron so. LAK's and HSE06's values are at r²SCAN's structure, and would differ at their own. No second code has repeated a film.", "lab_check": "Against the largest principal values at ten nuclei, of interstitial Zn in ZnSe, H in CaF₂, muonium in MgO and the radicals ZnH, GaO and InO, HSE06's median miss was 5%, with eight within 30%, which passes our bars of 15% and three quarters. r²SCAN's was 5%, and LAK's 6%. But the only Ga and In among them, in GaO and InO, were 46 and 68% too small in HSE06, 30 and 44% in r²SCAN, and 10 and 12% in LAK. We found no measured coupling of a vacancy, or in a film.", "series": "Hyperfine couplings: added H atoms in amorphous In–Zn oxide (In:Zn = 1:3)", "cell": {"name": "cell 3, site 134", "atoms_with_no_defect": "In18 Zn54 O81", "side_Å": 12.39, "film's_density_g/cm³": 6.03}, "charge": "0", "hydrogen_is": "H on metal", "about_this_form": ["This form is a minimum in r²SCAN, but not in HSE06. Relaxing it in HSE06 in our DFT code led to another structure, with a move of 2.2 Å and a formation energy about 3.0 eV lower, whose highest electron lies in the conduction band. All values here, HSE06's included, are at r²SCAN's structure."], "electrons": "one fewer than O²⁻, OH⁻, H⁻ and H₂ need, as with a neutral H atom or a hole on O", "energy_over_the_mean_of_the_two_neighbouring_charges'_forms_(at_−1,_the_one_that_was_searched_as_H⁻_on_metal)_in_HSE06_in_dft,_which_is_positive_if_this_form_is_never_the_stable_one_eV": 2.17, "spin's_spread": {"r²SCAN": 0.075, "LAK": 0.077, "HSE06": 0.054}, "atom_with_the_most_spin_in_its_sphere": {"r²SCAN": "H 153", "LAK": "H 153", "HSE06": "H 153"}, "nuclei,_which_are_any_H_and_the_atoms_with_the_most_spin_or_contact_density": [{"nucleus": "¹H of atom 153", "neighbours_(and_how_many_O_each_metal_has)": "Zn at 1.74 Å (4 O), Zn at 1.76 Å (4 O); nearest O at 2.41 and 2.43 Å", "spin_in_s,_p_and_d": {"r²SCAN": "0.175 0.001 0.000", "LAK": "0.172 0.000 0.000", "HSE06": "0.223 0.000 0.000"}, "isotropic_coupling_MHz": {"r²SCAN": 680, "LAK": 662, "HSE06": 848}, "principal_values_MHz": {"r²SCAN": [678, 680, 682], "LAK": [659, 661, 664], "HSE06": [846, 848, 851]}}, {"nucleus": "¹⁷O of atom 134", "neighbours_(and_how_many_O_each_metal_has)": "Zn at 1.93 Å (3 O), Zn at 2.02 Å (4 O), Zn at 2.05 Å (4 O), In at 2.09 Å (5 O)", "from_the_defect_Å": 2.41, "in_the_perfect_film": "Zn at 1.95 Å (3 O), Zn at 1.99 Å (4 O), Zn at 2.04 Å (4 O), In at 2.08 Å (5 O)", "moved_from_there_Å": 0.1, "spin_in_s,_p_and_d": {"r²SCAN": "0.002 0.066 0.000", "LAK": "0.002 0.068 0.000", "HSE06": "0.003 0.072 0.000"}, "isotropic_coupling_MHz": {"r²SCAN": -16.6, "HSE06": -18.9}, "principal_values_MHz": {"r²SCAN": [-3.9, -4.0, -41.9], "LAK": [-7.0, -7.2, -43.9], "HSE06": [-4.9, -5.0, -46.9]}}, {"nucleus": "¹⁷O of atom 97", "neighbours_(and_how_many_O_each_metal_has)": "Zn at 1.96 Å (4 O), Zn at 1.97 Å (4 O), Zn at 2.02 Å (5 O), Zn at 2.07 Å (5 O)", "from_the_defect_Å": 2.79, "in_the_perfect_film": "Zn at 1.94 Å (4 O), Zn at 1.97 Å (4 O), Zn at 2.03 Å (5 O), Zn at 2.08 Å (5 O)", "moved_from_there_Å": 0.03, "spin_in_s,_p_and_d": {"r²SCAN": "0.002 0.065 0.000", "LAK": "0.002 0.067 0.000", "HSE06": "0.002 0.068 0.000"}, "isotropic_coupling_MHz": {"r²SCAN": -15.0, "HSE06": -13.5}, "principal_values_MHz": {"r²SCAN": [-2.5, -2.6, -39.8], "LAK": [-6.0, -6.0, -41.8], "HSE06": [-0.4, -0.4, -39.6]}}, {"nucleus": "⁶⁷Zn of atom 48", "neighbours": "O at 1.97, 2.01, 2.02 and 2.03 Å; H at 1.74 Å; nearest metal Zn at 2.86 Å", "from_the_defect_Å": 1.74, "in_the_perfect_film": "O at 1.94, 1.96, 1.99 and 2.03 Å; nearest metal Zn at 2.90 Å", "moved_from_there_Å": 0.15, "spin_in_s,_p_and_d": {"r²SCAN": "-0.010 0.002 0.072", "LAK": "-0.011 0.000 0.076", "HSE06": "-0.012 0.004 0.066"}, "isotropic_coupling_MHz": {"r²SCAN": -47.4, "LAK": -46.5, "HSE06": -53.3}, "principal_values_MHz": {"r²SCAN": [-32.0, -47.4, -62.9], "LAK": [-30.6, -46.2, -62.7], "HSE06": [-36.9, -54.7, -68.4]}}, {"nucleus": "⁶⁷Zn of atom 55", "neighbours": "O at 2.02, 2.05, 2.06 and 2.24 Å; H at 1.76 Å; nearest metal Zn at 2.76 Å", "from_the_defect_Å": 1.76, "in_the_perfect_film": "O at 2.01, 2.02, 2.02 and 2.18 Å; nearest metal Zn at 2.78 Å", "moved_from_there_Å": 0.18, "spin_in_s,_p_and_d": {"r²SCAN": "-0.007 0.019 0.046", "LAK": "-0.007 0.018 0.046", "HSE06": "-0.008 0.023 0.044"}, "isotropic_coupling_MHz": {"r²SCAN": -35.8, "LAK": -34.4, "HSE06": -41.7}, "principal_values_MHz": {"r²SCAN": [-19.2, -39.9, -48.3], "LAK": [-38.3, -47.0], "HSE06": [-23.2, -47.5, -54.4]}}, {"nucleus": "⁶⁷Zn of atom 51", "neighbours": "O at 1.89, 1.94, 2.00 and 2.05 Å; nearest metal Zn at 2.86 Å", "from_the_defect_Å": 2.51, "in_the_perfect_film": "O at 1.89, 1.93, 2.00 and 2.04 Å; nearest metal Zn at 2.90 Å", "moved_from_there_Å": 0.03, "spin_in_s,_p_and_d": {"r²SCAN": "-0.002 -0.002 0.009", "LAK": "-0.002 -0.002 0.009", "HSE06": "-0.002 -0.002 0.005"}, "isotropic_coupling_MHz": {"r²SCAN": -7.3, "LAK": -7.2, "HSE06": -8.0}, "principal_values_MHz": {"r²SCAN": [-5.8, -6.7, -9.2], "LAK": [-5.6, -6.6, -9.3], "HSE06": [-7.2, -7.5, -9.4]}}, {"nucleus": "¹¹⁵In of atom 12", "neighbours": "O at 2.08, 2.09, 2.15, 2.16 and 2.33 Å; nearest metal Zn at 3.11 Å", "from_the_defect_Å": 3.46, "in_the_perfect_film": "O at 2.08, 2.08, 2.15, 2.16 and 2.33 Å; nearest metal Zn at 3.12 Å", "moved_from_there_Å": 0.02, "spin_in_s,_p_and_d": {"r²SCAN": "-0.001 -0.001 0.000", "LAK": "-0.001 -0.001 0.000", "HSE06": "-0.001 -0.001 0.000"}, "isotropic_coupling_MHz": {"r²SCAN": -34.6, "LAK": -37.5, "HSE06": -32.8}, "principal_values_MHz": {"r²SCAN": [-34.1, -34.4, -35.2], "LAK": [-36.9, -37.2, -38.3], "HSE06": [-32.3, -32.7, -33.3]}}], "ESR_pattern's_standard_deviation_mT": {"whole": {"r²SCAN": 12.8, "LAK": 12.5, "HSE06": 15.6}, "without_the_nucleus_that_adds_most": {"r²SCAN": 3.9, "LAK": 4.1, "HSE06": 3.6}}, "run_times": ["r²SCAN single point with spin, and hyperfine couplings, in VASP (154 atoms): 1,030 s on 16 vCPUs (Intel Xeon).", "LAK single point with spin, and hyperfine couplings, in VASP (154 atoms): 1,883 s on 16 vCPUs (Intel Xeon).", "HSE06 single point with spin, and hyperfine couplings, in VASP (154 atoms): 3,309 s on 32 vCPUs (AMD EPYC)."]}